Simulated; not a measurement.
{"series": "Guests put into the same voids of amorphous TaC, in which only the guest changes", "guest": "Pd", "host": "amorphous TaC", "what": "One extra Pd atom, put in turn into each cell's roomiest void and the roomiest that lies 4.5 Å or more from that, and the lowest way that was found out of the place in which it comes to rest. That can be the site of a host atom, which it has pushed away. These are single hops, often uphill or with neighbours moving too, and not a path across the film.", "method": "Plane-wave PAW DFT in our DFT code, in neutral cells at the host's own lattice, with a Gaussian smearing of 0.1 eV and no vibrational terms. r²SCAN relaxed the atoms to about 0.025 eV/Å, and ran climbing-image elastic bands to 0.06, at the one k-point (¼, ¼, ¼) and without the program's default test that a top has only one unstable direction. Its energies are single points with a search for lower electronic states, on a shifted 2×2×2 mesh, with a smooth cutoff centred on 510 eV, and are extrapolated to no smearing. PBEsol and RPBE have the same structures, scaled to the host's volume in that functional, with no relaxation or search of their own, so a very low barrier can come out negative. They start from r²SCAN's state, or for a foreign guest from V to Ni afresh, with a moment on it.", "search": "The learned potential PET-MAD-S 1.6 let the guest fall, up to six times, to any lower state that it found within 2 Å or behind a barrier under 0.3 eV. It then pulled it in up to 16 directions until it rested in a well 2 Å or more away, and relaxed up to six of those paths. r²SCAN ran up to four of the lowest. From r²SCAN's start, another learned potential then made bands to up to 32 points around the guest, and r²SCAN ran up to three of the lowest. Where r²SCAN met a lower start, both searches proposed again from there, for up to six rounds in all. r²SCAN's lowest band from the last start that moves the guest 1.8 Å or more is given, with any that ends in a well preferred. In 3 of the voids a like guest's result pointed to a much lower path or site, so its path, or its whole structure with this guest in its place, was tried too, with more rounds from any lower start. ", "definitions": "The solution energy is the cell's with the guest, less the host's and that of an atom of the guest's element. Where the host relaxed to a lower state once the guest was taken out, that state is the reference (host_settled_by_eV). The barrier is the path's top over its start, and the top over the element is the sum of those two. Any settling of the glass along the path counts in its top and end. An element's reference is its crystal, relaxed in each functional: face-centred cubic Pd (μB an atom: 0.4 in r²SCAN, 0.2 in PBEsol, 0.4 in RPBE, though the real metal is no magnet). A rate is (kT/h) exp(−barrier/kT), with that prefactor assumed, for a guest that is already at the start. It ignores the hop back, and so is no rate of diffusion. Neighbours lie within 0.45 Å of the sum of the two covalent radii. Charges and volumes are Bader's, and are null where the program warned of unstable basins at or beside the guest, and for Be, whose charges proved erratic. Moments are Hirshfeld's, and in a host that is otherwise no magnet a small one on the cell alone may be an artefact. atoms_near lists those within 3.6 Å of the guest, by their x, y and z from it in Å. band is at the one k-point, and gives each image's distance of the guest from its start in Å, and its energy in eV. Of the other bands, an unfinished one was usually stopped as too high, so its top is no saddle, and one to no well ends under 0.05 eV below its top. band's_warnings are the program's own codes. estimated_change_at_a_relaxed_volume_eV comes from the pressures and the bulk modulus, and isn't included in any value.", "lab_check": "This missed its check. It rests on three loose measurements of Cu's activation energy, with a mark of 25% on average. The last probably includes the energy of solution, and our mean top over the element is 58% under it. We found no value that we could use for amorphous Ta–N, Ta–Si–N, Ti–Si–N, W–N or a carbide. In 32 scored cases in metallic glasses the same barrier was on average 53% off, and too low in all. So these single hops' barriers and rates shouldn't be taken for those of long-range diffusion. No solution energy was checked.", "known_errors": "Sites differ, so in nitrides and carbides a case's mean solution energy has a standard error of about 0.24 eV (34% of its typical size), and its mean barrier one of 0.23 eV (18%). In other hosts those are 0.16 eV (26%) and 0.18 eV (16%). A missed path leaves a barrier too high, and a missed site leaves a solution energy too high and usually its barrier too low. A settling of the glass that no run exposed counts as binding, and leaves a solution energy too low. The later rounds of the search lowered the first round's top by over 0.1 eV in 161 of 791 voids. In 5% of hops the motion across the top is chiefly the host's, so the barrier of the guest's own step may differ. In 15 cases, a search twice as hard from another seed moved 90 solution energies by a mean of 0.24 eV (31% of their mean size): 22 down and 14 up by over 0.1 eV, and at worst by 2.0. It moved 88 barriers by a mean of 0.29 eV (22% of their mean size): 22 down and 24 up by over 0.1 eV, and at worst by 2.5. It moved those 15 cases' mean barriers by a mean of 0.16 eV (12% of their mean size). Going from the one k-point to the mesh moved 1309 barriers of voids and vacancies by a mean of 0.05 eV (5% of their mean size), and a 3×3×3 mesh then moved 16 voids' barriers by a mean of 0.02 eV (1% of their mean size). VASP's r²SCAN, on the same structures, differed from 23 barriers by a mean of 0.005 eV (0.5% of their mean size). The test of a top's order left 13 voids' barriers unchanged, 12 of them in metallic glasses. Three more, in trial cells of nitrides, gave no comparison, as the repeat found a lower start. No larger cell was tried.", "the_host": {"cells": "3 periodic cells with no surface, chosen from four or five for a low energy and no strong Bragg peak, though so small a cell can be partly ordered or demixed. Learned potentials quenched them from the melt (NEP89, under 1 GPa, at about 800 K/ps; PET-MAD-S 1.6 at about 400 K/ps). The learned PET-MAD-S 1.6 annealed each briefly and kept whichever of 440 or more local disturbances, swaps of unlike atoms among them, lowered it, and r²SCAN relaxed it to about zero stress. Such a glass can still settle further, and a deposited film can be more porous, less pure or crystalline.", "atoms_in_a_cell": {"C": 56, "Ta": 56}, "in_r²SCAN_without_spin": {"density_g_cm3": 13.17, "one_cell's_rough_bulk_modulus_GPa": 240, "states_at_the_Fermi_level_per_eV_and_atom": 0.29, "mean_Bader_charges_e": {"C": -1.66, "Ta": 1.66}}}, "over_the_voids": {"solution_energy_eV": {"count": 6, "mean": {"r²SCAN": -0.55, "PBEsol": -0.98, "RPBE": -0.51}, "r²SCAN's_range": [0.15], "r²SCAN's_standard_error": 0.21, "methods'_agreement_beyond_0.05_eV": {"on_each_member's_sign": {"agree": 5, "disagree": 1}, "on_each_pair's_order": {"agree": 14, "disagree": 0, "too_close_to_tell": 1}}}, "barrier_eV": {"count": 6, "mean": {"r²SCAN": 1.44, "PBEsol": 1.55, "RPBE": 1.34}, "r²SCAN's_range": [1.08, 2.49], "r²SCAN's_standard_error": 0.22, "methods'_agreement_beyond_0.05_eV": {"on_each_member's_sign": {"agree": 6, "disagree": 0}, "on_each_pair's_order": {"agree": 10, "disagree": 2, "too_close_to_tell": 3}}}, "top_over_the_element_eV": {"count": 6, "mean": {"r²SCAN": 0.89, "PBEsol": 0.57, "RPBE": 0.84}, "r²SCAN's_range": [0.18, 2.29], "r²SCAN's_standard_error": 0.33, "methods'_agreement_beyond_0.05_eV": {"on_each_member's_sign": {"agree": 4, "disagree": 1, "too_close_to_tell": 1}, "on_each_pair's_order": {"agree": 12, "disagree": 3}}}}, "voids": [{"cell": 1, "doubts": ["Some of these results are doubtful; see the notes after them."], "solution_energy_eV": {"r²SCAN": -0.9, "RPBE": -0.84}, "barrier_eV": {"r²SCAN": 1.08, "PBEsol": 1.31, "RPBE": 1.09}, "top_over_the_element_eV": {"r²SCAN": 0.18, "PBEsol": 0.06, "RPBE": 0.26}, "end_over_start_eV": {"r²SCAN": 0.72, "PBEsol": 1.16, "RPBE": 0.85}, "log10_of_the_hop's_rate_per_s": {"100 °C": {"r²SCAN": -1.7, "PBEsol": -4.9, "RPBE": -1.9, "spread": 3.2}, "400 °C": {"r²SCAN": 5.1, "PBEsol": 3.3, "RPBE": 5.0, "spread": 1.8}}, "host_settled_by_eV": {"r²SCAN": 0.78}, "in_r²SCAN": {"start's_distance_from_the_void_Å": 0.4, "at_the_start": {"neighbours": {"C": {"count": 2, "shortest_Å": 2.24, "mean_Å": 2.3}, "Ta": {"count": 8, "shortest_Å": 2.63, "mean_Å": 2.95}}, "charge_e": -0.65, "volume_Å³": 18.9, "moment_μB": 0.0, "atoms_near": "C -0.58 -0.85 1.99; C 2.22 -0.58 -0.54; Ta -1.23 -2.29 0.36; Ta -1.66 1.37 -1.66; Ta 1.54 0.54 -2.21; Ta 2.46 1.31 0.58; Ta -2.54 0.03 1.46; C 1.56 2.36 -0.96; Ta 0.99 0.39 2.91; C 0.94 2.28 1.89; Ta -0.78 -1.36 -2.71; C -0.20 -3.00 -1.38; Ta 1.97 -2.33 -1.70; C -3.35 1.17 -0.17"}, "host_atoms_displaced_over_1_Å_at_the_start": {"C": 2}, "rise_in_the_cell's_pressure_on_insertion_GPa": 0.4, "estimated_change_at_a_relaxed_volume_eV": {"solution_energy": -0.02, "barrier": -0.06}, "at_the_top": {"neighbours": {"C": {"count": 2, "shortest_Å": 2.45, "mean_Å": 2.47}, "Ta": {"count": 8, "shortest_Å": 2.46, "mean_Å": 2.97}}, "charge_e": -0.66, "volume_Å³": 19.2, "moment_μB": 0.0, "atoms_near": "C 2.33 0.55 0.53; Ta -1.21 -2.14 0.12; C -1.81 -0.72 -1.55; Ta 0.98 1.29 2.01; C 0.03 2.64 0.25; Ta -1.40 1.94 -1.22; Ta 1.73 2.02 -0.98; C 0.77 -2.64 1.09; Ta -0.16 -0.28 -3.01; C 0.28 1.69 -2.56; Ta 2.54 -1.32 1.63; Ta -2.50 -0.04 2.22; Ta 0.04 -1.87 3.00"}, "moving_most_across_the_top": "the guest", "at_the_end": {"neighbours": {"C": {"count": 1, "shortest_Å": 2.28, "mean_Å": 2.28}, "Ta": {"count": 7, "shortest_Å": 2.49, "mean_Å": 2.86}}, "charge_e": -0.82, "volume_Å³": 19.7, "moment_μB": 0.0}, "jump_Å": 3.7, "neighbours_left_behind": 9, "other_atoms_that_moved_over_1_Å": ["Ta 1.3"], "band": [[0.0, 0.0], [0.2, 0.16], [1.1, 0.34], [1.2, 0.39], [1.4, 0.49], [1.8, 0.88], [2.6], [3.2, 1.15], [3.7, 1.05]], "other_bands'_tops_eV": ["1.25", "1.87 (unfinished)", "2.66 (unfinished)", "3.35 (unfinished)"], "moved_with_spin": false, "rise_in_the_cell's_pressure_from_start_to_top_GPa": 0.94}, "notes_on_the_results": {"doubts": ["The host settled by 0.8 eV around this guest, so its cell is no longer quite the one that other guests met."]}}, {"cell": 1, "doubts": ["Some of these results are doubtful; see the notes after them."], "solution_energy_eV": {"r²SCAN": -0.89, "PBEsol": -1.15, "RPBE": -0.83}, "barrier_eV": {"r²SCAN": 1.18, "PBEsol": 1.14, "RPBE": 1.18}, "top_over_the_element_eV": {"r²SCAN": 0.28, "PBEsol": -0.01, "RPBE": 0.35}, "end_over_start_eV": {"r²SCAN": 0.98, "PBEsol": 0.78, "RPBE": 0.92}, "log10_of_the_hop's_rate_per_s": {"100 °C": {"r²SCAN": -3.0, "PBEsol": -2.5, "RPBE": -3.0, "spread": 0.5}, "400 °C": {"r²SCAN": 4.3, "PBEsol": 4.6, "RPBE": 4.3, "spread": 0.3}}, "host_settled_by_eV": {"r²SCAN": 1.12}, "in_r²SCAN": {"start's_distance_from_the_void_Å": 0.5, "at_the_start": {"neighbours": {"C": {"count": 2, "shortest_Å": 2.38, "mean_Å": 2.41}, "Ta": {"count": 9, "shortest_Å": 2.58, "mean_Å": 2.98}}, "charge_e": -0.64, "volume_Å³": 18.3, "moment_μB": 0.0}, "host_atoms_displaced_over_1_Å_at_the_start": {"C": 4}, "rise_in_the_cell's_pressure_on_insertion_GPa": 0.8, "estimated_change_at_a_relaxed_volume_eV": {"solution_energy": -0.03, "barrier": 0.02}, "at_the_top": {"neighbours": {"C": {"count": 2, "shortest_Å": 2.2, "mean_Å": 2.39}, "Ta": {"count": 8, "shortest_Å": 2.56, "mean_Å": 3.03}}, "charge_e": -0.55, "volume_Å³": 18.8, "moment_μB": 0.0, "atoms_near": "C 0.94 1.15 1.63; Ta -2.44 -0.56 0.55; C 1.48 1.79 -1.13; Ta 2.59 0.37 0.44; Ta -1.66 0.89 -2.06; C 2.37 -1.15 -0.94; Ta 1.36 0.07 -2.55; C -2.50 1.45 -0.24; Ta -0.77 -2.11 -2.04; C 0.55 -3.14 -0.60; Ta 1.41 -0.59 2.96; Ta -0.70 1.39 3.05; Ta -0.93 -3.31 0.82; C -2.54 0.36 2.44; C -2.47 -2.56 -0.39"}, "moving_most_across_the_top": "the guest", "at_the_end": {"neighbours": {"C": {"count": 3, "shortest_Å": 2.09, "mean_Å": 2.15}, "Ta": {"count": 8, "shortest_Å": 2.67, "mean_Å": 3.01}}, "charge_e": -0.18, "volume_Å³": 17.4, "moment_μB": 0.0}, "jump_Å": 1.95, "neighbours_left_behind": 5, "other_atoms_that_moved_over_1_Å": ["Ta 1.5"], "band": [[0.0, 0.0], [0.1, 0.31], [0.1, 1.01], [0.1, 1.02], [0.1, 1.01], [0.6, 1.22], [1.1, 1.12], [1.4, 1.08], [1.9, 1.0], [1.9, 0.99]], "other_bands'_tops_eV": ["5.78", "1.36 (unfinished)", "2.63 (unfinished)", "3.73 (unfinished)"], "moved_with_spin": false, "rise_in_the_cell's_pressure_from_start_to_top_GPa": -0.64}, "notes_on_the_results": {"doubts": ["The host settled by 1.1 eV around this guest, so its cell is no longer quite the one that other guests met."]}}, {"cell": 2, "solution_energy_eV": {"r²SCAN": 0.15, "PBEsol": -0.41, "RPBE": 0.14}, "barrier_eV": {"PBEsol": 1.53, "RPBE": 1.17}, "top_over_the_element_eV": {"r²SCAN": 1.4, "PBEsol": 1.12, "RPBE": 1.31}, "end_over_start_eV": {"r²SCAN": -0.48, "PBEsol": -0.39, "RPBE": -0.45}, "log10_of_the_hop's_rate_per_s": {"100 °C": {"r²SCAN": -3.9, "PBEsol": -7.8, "RPBE": -2.9, "spread": 4.9}, "400 °C": {"r²SCAN": 3.8, "PBEsol": 1.7, "RPBE": 4.4, "spread": 2.7}}, "in_r²SCAN": {"start's_distance_from_the_void_Å": 0.8, "at_the_start": {"neighbours": {"C": {"count": 4, "shortest_Å": 2.12, "mean_Å": 2.25}, "Ta": {"count": 9, "shortest_Å": 2.62, "mean_Å": 2.85}}, "charge_e": -0.2, "volume_Å³": 14.4, "moment_μB": 0.0, "atoms_near": "C 0.74 1.95 0.37; C -0.38 -1.87 -1.02; C -0.72 -0.37 2.11; C -0.73 0.59 -2.28; Ta -1.34 -2.06 0.90; Ta 1.02 -0.83 -2.38; Ta 0.48 1.45 2.32; Ta 2.70 0.61 0.21; Ta 0.68 2.07 -1.73; Ta 1.15 -1.42 2.29; Ta -2.14 -0.95 -1.78; C -2.87 -0.70 0.17; Ta 1.46 -2.67 -0.35; Ta -2.41 0.94 1.66; C 2.41 0.83 -1.89; C 2.33 0.45 2.50; C 2.86 -1.79 0.99; C -2.70 2.35 -0.07"}, "host_atoms_displaced_over_1_Å_at_the_start": {}, "rise_in_the_cell's_pressure_on_insertion_GPa": 0.93, "estimated_change_at_a_relaxed_volume_eV": {"solution_energy": -0.01, "barrier": -0.09}, "at_the_top": {"neighbours": {"C": {"count": 2, "shortest_Å": 2.28, "mean_Å": 2.39}, "Ta": {"count": 9, "shortest_Å": 2.67, "mean_Å": 2.96}}, "charge_e": -0.41, "volume_Å³": 17.5, "moment_μB": 0.0}, "moving_most_across_the_top": "C, 2.6 Å from the guest", "at_the_end": {"neighbours": {"C": {"count": 4, "shortest_Å": 2.11, "mean_Å": 2.25}, "Ta": {"count": 9, "shortest_Å": 2.71, "mean_Å": 2.89}}, "charge_e": -0.33, "volume_Å³": 15.3, "moment_μB": 0.0}, "jump_Å": 3.67, "neighbours_left_behind": 9, "other_atoms_that_moved_over_1_Å": [], "band": [[0.0, 0.0], [0.2, 0.48], [0.6, 1.24], [0.5, 1.12], [0.8, 0.35], [2.0, 0.37], [3.1, 0.12], [3.5, 0.42], [3.5, 0.37], [3.4, 0.49], [3.7, -0.65]], "other_bands'_tops_eV": ["1.77", "1.91 (unfinished)", "2.13 (unfinished)", "2.13 (unfinished)", "3.46 (unfinished)"], "moved_with_spin": false, "rise_in_the_cell's_pressure_from_start_to_top_GPa": 1.48}}, {"cell": 2, "doubts": ["Some of these results are doubtful; see the notes after them."], "solution_energy_eV": {"r²SCAN": -0.26, "PBEsol": -0.75, "RPBE": -0.27}, "barrier_eV": {"r²SCAN": 1.08, "PBEsol": 1.2, "RPBE": 0.99}, "top_over_the_element_eV": {"r²SCAN": 0.82, "PBEsol": 0.45, "RPBE": 0.72}, "end_over_start_eV": {"r²SCAN": 0.79, "PBEsol": 0.81, "RPBE": 0.68}, "log10_of_the_hop's_rate_per_s": {"100 °C": {"r²SCAN": -1.7, "PBEsol": -3.3, "RPBE": -0.5, "spread": 2.8}, "400 °C": {"r²SCAN": 5.1, "PBEsol": 4.2, "RPBE": 5.7, "spread": 1.5}}, "in_r²SCAN": {"start's_distance_from_the_void_Å": 2.7, "at_the_start": {"neighbours": {"C": {"count": 3, "shortest_Å": 2.11, "mean_Å": 2.18}, "Ta": {"count": 9, "shortest_Å": 2.72, "mean_Å": 2.89}}, "charge_e": -0.36, "volume_Å³": 15.6, "moment_μB": 0.0}, "host_atoms_displaced_over_1_Å_at_the_start": {}, "rise_in_the_cell's_pressure_on_insertion_GPa": 1.52, "estimated_change_at_a_relaxed_volume_eV": {"solution_energy": -0.04, "barrier": -0.08}, "at_the_top": {"neighbours": {"C": {"count": 3, "shortest_Å": 2.1, "mean_Å": 2.28}, "Ta": {"count": 9, "shortest_Å": 2.77, "mean_Å": 2.94}}, "charge_e": -0.38, "volume_Å³": 17.1, "moment_μB": 0.0}, "moving_most_across_the_top": "C, 2.4 Å from the guest", "at_the_end": {"neighbours": {"C": {"count": 1, "shortest_Å": 2.2, "mean_Å": 2.2}, "Ta": {"count": 9, "shortest_Å": 2.71, "mean_Å": 2.99}}, "charge_e": -0.42, "volume_Å³": 18.3, "moment_μB": 0.0}, "jump_Å": 3.03, "neighbours_left_behind": 8, "other_atoms_that_moved_over_1_Å": ["C 2.0", "C 1.9", "C 1.2"], "band": [[0.0, 0.0], [0.1, -0.01], [0.2, 0.83], [0.3], [0.2, 1.01], [0.2, 1.27], [0.3, 0.86], [0.9, 0.77], [1.3, 0.69], [2.2, 1.13], [3.0, 0.99]], "band's_warnings": ["neb_end_point"], "other_bands'_tops_eV": ["2.13", "2.13", "2.79 (unfinished)", "2.83 (unfinished)", "3.90 (unfinished)"], "moved_with_spin": false, "rise_in_the_cell's_pressure_from_start_to_top_GPa": 1.07}, "notes_on_the_results": {"doubts": ["The motion across the top is chiefly that of other atoms, so the barrier of the hopping atom's own step may differ."]}}, {"cell": 3, "doubts": ["Some of these results are doubtful; see the notes after them."], "solution_energy_eV": {"PBEsol": -1.78, "RPBE": -1.12}, "barrier_eV": {"r²SCAN": 1.59, "PBEsol": 1.54, "RPBE": 1.34}, "top_over_the_element_eV": {"PBEsol": -0.25, "RPBE": 0.23}, "end_over_start_eV": {"r²SCAN": 0.66, "PBEsol": 0.55, "RPBE": 0.45}, "log10_of_the_hop's_rate_per_s": {"100 °C": {"r²SCAN": -8.5, "PBEsol": -7.9, "RPBE": -5.3, "spread": 3.2}, "400 °C": {"r²SCAN": 1.3, "PBEsol": 1.6, "RPBE": 3.1, "spread": 1.8}}, "host_settled_by_eV": {"r²SCAN": 0.54}, "in_r²SCAN": {"start's_distance_from_the_void_Å": 0.3, "at_the_start": {"neighbours": {"C": {"count": 4, "shortest_Å": 2.14, "mean_Å": 2.23}, "Ta": {"count": 8, "shortest_Å": 2.86, "mean_Å": 3.04}}, "charge_e": -0.14, "volume_Å³": 16.4, "moment_μB": 0.0}, "host_atoms_displaced_over_1_Å_at_the_start": {"C": 3, "Ta": 2}, "rise_in_the_cell's_pressure_on_insertion_GPa": -0.31, "estimated_change_at_a_relaxed_volume_eV": {"solution_energy": 0.0, "barrier": -0.05}, "at_the_top": {"neighbours": {"C": {"count": 3, "shortest_Å": 2.02, "mean_Å": 2.3}, "Ta": {"count": 5, "shortest_Å": 2.64, "mean_Å": 2.93}}, "charge_e": -0.03, "volume_Å³": 17.3, "moment_μB": 0.0, "atoms_near": "C -0.73 1.16 -1.48; C -0.79 0.59 2.19; C 2.11 -0.35 1.22; C -0.02 -2.48 0.83; C 0.01 1.72 1.98; Ta 1.85 -1.86 -0.33; Ta 0.46 -1.18 2.37; C -1.63 2.04 -0.85; Ta -0.51 -0.60 -2.65; C -2.20 -1.32 -1.30; Ta -0.87 -2.99 -1.01; Ta -2.09 2.10 1.39; C 0.84 -2.50 -2.21; C -1.24 3.35 -0.34"}, "moving_most_across_the_top": "the guest", "at_the_end": {"neighbours": {"C": {"count": 3, "shortest_Å": 2.04, "mean_Å": 2.15}, "Ta": {"count": 7, "shortest_Å": 2.79, "mean_Å": 2.98}}, "charge_e": -0.08, "volume_Å³": 16.2, "moment_μB": 0.0}, "jump_Å": 2.64, "neighbours_left_behind": 9, "other_atoms_that_moved_over_1_Å": ["Ta 2.4", "C 2.3"], "band": [[0.0, 0.0], [0.1, 0.29], [0.3, -0.05], [0.4, 0.38], [0.5, 1.39], [0.4, 0.2], [0.2, 0.35], [1.3], [2.4, 1.03], [2.9, 1.02], [2.6, 0.83]], "band's_warnings": ["neb_end_point"], "other_bands'_tops_eV": ["2.65 (unfinished)", "2.65 (unfinished)", "4.56 (unfinished)", "5.11 (unfinished)"], "moved_with_spin": false, "rise_in_the_cell's_pressure_from_start_to_top_GPa": 1.54}, "notes_on_the_results": {"doubts": ["The host settled by 0.5 eV around this guest, so its cell is no longer quite the one that other guests met."]}}, {"cell": 3, "solution_energy_eV": {"r²SCAN": -0.19, "PBEsol": -0.54, "RPBE": -0.13}, "barrier_eV": {"r²SCAN": 2.49, "PBEsol": 2.58, "RPBE": 2.29}, "top_over_the_element_eV": {"r²SCAN": 2.29, "PBEsol": 2.04, "RPBE": 2.16}, "end_over_start_eV": {"r²SCAN": 2.08, "PBEsol": 2.06, "RPBE": 1.98}, "log10_of_the_hop's_rate_per_s": {"100 °C": {"r²SCAN": -20.7, "PBEsol": -22.0, "RPBE": -18.0, "spread": 4.0}, "400 °C": {"r²SCAN": -5.5, "PBEsol": -6.2, "RPBE": -4.0, "spread": 2.2}}, "in_r²SCAN": {"start's_distance_from_the_void_Å": 0.6, "at_the_start": {"neighbours": {"C": {"count": 4, "shortest_Å": 2.15, "mean_Å": 2.25}, "Ta": {"count": 8, "shortest_Å": 2.66, "mean_Å": 2.95}}, "charge_e": -0.33, "volume_Å³": 15.7, "moment_μB": 0.0}, "host_atoms_displaced_over_1_Å_at_the_start": {}, "rise_in_the_cell's_pressure_on_insertion_GPa": 1.16, "estimated_change_at_a_relaxed_volume_eV": {"solution_energy": -0.03, "barrier": -0.18}, "at_the_top": {"neighbours": {"C": {"count": 4, "shortest_Å": 2.01, "mean_Å": 2.04}, "Ta": {"count": 10, "shortest_Å": 2.62, "mean_Å": 3.22}}, "charge_e": -0.09, "volume_Å³": 16.7, "moment_μB": 0.0}, "moving_most_across_the_top": "the guest", "at_the_end": {"neighbours": {"C": {"count": 5, "shortest_Å": 2.07, "mean_Å": 2.18}, "Ta": {"count": 6, "shortest_Å": 2.58, "mean_Å": 2.78}}, "charge_e": -0.19, "volume_Å³": 14.1, "moment_μB": 0.0}, "jump_Å": 2.71, "neighbours_left_behind": 7, "other_atoms_that_moved_over_1_Å": [], "band": [[0.0, 0.0], [0.1, 0.21], [0.2, 0.75], [0.2, 1.13], [0.5, 1.64], [0.9, 2.21], [1.5, 2.4], [2.0, 2.34], [2.4, 2.25], [2.7, 2.08], [2.7, 2.11]], "band's_warnings": ["neb_end_point"], "other_bands'_tops_eV": ["2.40", "2.40", "2.49", "3.05 (unfinished)", "4.41 (unfinished)"], "moved_with_spin": false, "rise_in_the_cell's_pressure_from_start_to_top_GPa": 2.12}}], "run_times": ["a search for paths on the learned potential PET-MAD-S 1.6 (113 atoms): 6,379 s on 16 vCPUs (AMD EPYC).", "r²SCAN relaxations and elastic bands in our DFT code, for a guest in a void, 21 runs (113 atoms): 25 to 115 s each on one H100.", "searches for saddles and their ends with a learned potential, and not DFT, 9 runs (113 atoms): 43 to 147 s each on one shared H100.", "searches for lower electronic states, and single points in r²SCAN, PBEsol and RPBE, in our DFT code, 10 runs (112 to 113 atoms): 33 to 111 s each on one H100.", "a search for paths on the learned potential PET-MAD-S 1.6, 3 runs (113 atoms): 1,595 to 2,861 s each on 4 vCPUs (AMD EPYC).", "r²SCAN relaxation of an element's crystal in our DFT code (1 atoms): 9 s on 8 vCPUs (AMD EPYC).", "PBEsol relaxation of an element's crystal in our DFT code (1 atoms): 9 s on 8 vCPUs (AMD EPYC).", "RPBE relaxation of an element's crystal in our DFT code (1 atoms): 8 s on 8 vCPUs (AMD EPYC).", "searches for lower electronic states, and single points in r²SCAN, PBEsol and RPBE, in our DFT code, 2 runs (112 atoms): 33 to 38 s each on one H200."]}